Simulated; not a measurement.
{"formula": "MnPd3O6", "space_group": "Cmmm", "property": "electronic permittivity and Born charges", "method": {"name": "HSE06 perturbation theory, with the ions held, on the structure from r²SCAN+U (U = 1.7 eV on Mn), in its magnetic order", "program": "dft", "known_error": "In our tests of HSE06 on 15 magnetic insulators, beside four in which it gave no value or didn't finish, the electronic permittivity was typically 6% from the measured one, and no crystal's mean error was much over 10%, except in two compounds of Eu, whose values were 20 and 51% too high."}, "notes": ["The indices and the reflectance, at normal incidence, hold well below the gap and above the vibrations, and the polarisability is by Clausius and Mossotti's relation. A single permittivity is a mean over directions, and the single index and the reflectance follow from the mean electronic permittivity. The principal indices are listed lowest first, and the birefringence is their spread.", "Tensors have x along a and y in the plane of a and b, and a Born tensor is that of the atom at its site's listed position, with a row for each direction of the field. An element's sites are numbered in the structure's order.", "The structure's stability wasn't tested in HSE06.", "The remaining notes are on the crystal's structure and ground state.", "In our tests on oxides, the gap in r²SCAN with a U missed measured ones by 0.5 eV on average, and was about as often too wide as too narrow.", "r²SCAN+U can choose the wrong magnetic order, or give one to a crystal that really has none."], "caution": "Some of these results are doubtful; see the notes after them.", "structure": {"cell": {"a": 7.15, "b": 9.997, "c": 3.125}, "sites": [["Mn", "2a", 0, 0, 0], ["Pd", "2b", 0.5, 0, 0], ["Pd", "4f", 0.25, 0.25, 0.5], ["O", "4j", 0, 0.1528, 0.5], ["O", "8p", 0.2088, 0.3732, 0]], "relaxed_in": "r²SCAN+U (U = 1.7 eV on Mn)", "starting_structure": "a calculated one, made by putting other elements into a structure from the Materials Project or the Crystallography Open Database and relaxing it with the learned potential PET-OMat"}, "values": {"electronic_permittivity": 10.4, "refractive_index": 3.23, "principal_refractive_indices": [3.165, 3.205, 3.309], "birefringence": 0.144, "reflectance_below_the_gap": 0.278, "electronic_polarisability_Å3_per_formula_unit": 20.2, "electronic_permittivity_tensor": [[10.3, 0, 0], [0, 10.0, 0], [0, 0, 10.9]], "born_charges_e": [{"site": "Mn", "mean": 2.75, "tensor": [[2.15, 0, 0], [0, 4.12, 0], [0, 0, 1.97]]}, {"site": "Pd1", "mean": 0.84, "tensor": [[2.15, 0, 0], [0, 1.48, 0], [0, 0, -1.11]]}, {"site": "Pd2", "mean": 3.33, "tensor": [[2.88, 1.59, 0], [0.82, 1.53, 0], [0, 0, 5.58]]}, {"site": "O1", "mean": -1.91, "tensor": [[-3.63, 0, 0], [0, -1.51, 0], [0, 0, -0.58]]}, {"site": "O2", "mean": -1.61, "tensor": [[-0.7, 0.61, 0], [0.71, -1.41, 0], [0, 0, -2.72]]}]}, "ground_state": {"method": "r²SCAN+U", "program": "dft", "energy_above_hull_meV_per_atom": 13, "magnetic_order": "antiferromagnetic"}, "notes_on_the_results": {"notes": ["Where the gap without exact exchange is narrow or closed, as it is here, HSE06's electronic permittivity can be far off."]}, "run_times": {"this_property": ["HSE06 single point (20 atoms, 45 k-points, spin-polarised): 2.5 min on 16 vCPUs (AMD EPYC).", "HSE06 DFPT permittivity and Born charges with their ground state (20 atoms, 45 k-points, further k-points of its own for the field's response, spin-polarised): 12 min on 32 vCPUs (AMD EPYC).", "Together these used 6.8 vCPU-hours."]}}